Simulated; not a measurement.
{"formula": "V2Ni5Pt2", "space_group": "P-1", "property": "Bader charges", "method": {"name": "r²SCAN, with Bader's analysis of the density", "program": "our DFT code", "known_error": "In our tests on over 100 crystals, our DFT code's and VASP's mean charges of an element differed by 0.01 e in the median, and by about 0.3 e at most, in perchlorates, where our DFT code's match a calculation with all the electrons."}, "notes": ["Sites are numbered by element in the order of the structure's list, and are given only where an element's atoms differ by 0.05 e or more.", "A Bader charge is not an oxidation state: in a salt it's usually smaller, and in an alloy it also counts how the atoms share the space.", "Our own script averages the atoms' charges, and gives any maximum of the density on a bond between two like atoms of a non-metal or metalloid to those atoms.", "Electrons between the atoms, as in an electride, count as an atom's unless the density has a maximum there.", "The values leave out spin–orbit coupling."], "caution": "The crystal's structure or ground state is in some doubt; see the notes after the results.", "structure": {"cell": {"a": 4.414, "b": 4.486, "c": 5.782, "alpha": 83.41, "beta": 75.09, "gamma": 80.06}, "sites": [["V", "2i", 0.4331, 0.8817, 0.2345], ["Ni", "1a", 0, 0, 0], ["Ni", "2i", 0.0995, 0.226, 0.5639], ["Ni", "2i", 0.225, 0.4323, 0.106], ["Pt", "2i", 0.3298, 0.6791, 0.6758]], "relaxed_in": "r²SCAN", "starting_structure": "a calculated one from the Alexandria database"}, "values": {"mean_charges_e": {"V": 1.19, "Ni": -0.12, "Pt": -0.88}, "charges_of_unlike_sites_e": {"Ni1": -0.23, "Ni2": -0.08, "Ni3": -0.11}, "mean_basin_volumes_Å3": {"V": 9.3, "Ni": 11.2, "Pt": 16.9}}, "ground_state": {"method": "r²SCAN", "program": "our DFT code", "energy_above_hull_meV_per_atom": 93, "magnetic_order": "antiferromagnetic", "kind_of_order_is_decided_in_this_method": false}, "notes_on_the_results": {"notes": ["The remaining notes are on the crystal's structure and ground state.", "The magnetic order is undecided, since the lowest states are too close to rank with confidence. DFT often gives a metal weak moments that the real one lacks, so this one's may not be real."]}, "run_times": {"this_property": ["Our DFT code, r²SCAN single point with Bader charges (18 atoms, 440 k-points, spin-polarised): 4.2 min on 16 vCPUs (AMD EPYC)."]}}